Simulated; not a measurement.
{"formula": "Ag2CdSiTeSe3", "space_group": "Cm", "property": "infrared spectrum", "method": {"name": "r²SCAN+rVV10, from the harmonic vibrations at Γ and the Born charges, with the response to a field in r²SCAN", "program": "dft", "known_error": "In our tests of r²SCAN on 200 measured infrared and Raman lines of 41 crystals, half of the frequencies were within 1.6% and nine in ten within 7%, soft ones worst, but no intensity was compared with a measurement."}, "notes": ["By symmetry, the optical modes are 12A′ + 9A″, seen in both Raman and infrared spectra.", "Only a few kinds of bond are examined in naming a mode's motion, so it may also stretch others.", "The lines are at their harmonic, transverse frequencies. Stability away from Γ wasn't calculated. Intensities are areas, averaged over directions and for a mole of the formula as it's written. A relative one has the largest as 100. Brackets give the direction of the field that is absorbed. Only the main shares of the kinetic energy are given.", "The values leave out spin–orbit coupling.", "The remaining notes are on the crystal's structure and ground state.", "r²SCAN+rVV10 puts Cu's and Ag's filled d levels too high, so such a compound's gap is typically 0.6 to 1.1 eV too narrow, and can close."], "caution": "Some of these results are doubtful; see the notes after them.", "values": {"infrared_active_lines": 21, "strongest_line_cm-1": 372, "its_intensity_km_per_mol": 387, "total_intensity_km_per_mol": 1531, "highest_polar_longitudinal_frequency_cm-1": 420, "lines": [{"frequency_cm-1": 22, "symmetry": "A″ (∥ b)", "relative_intensity": 0, "raman_active": true, "kinetic_energy": "Cd 35%, Ag 32%, Se 25%"}, {"frequency_cm-1": 27, "symmetry": "A′ (⊥ b)", "relative_intensity": 0, "raman_active": true, "kinetic_energy": "Ag 39%, Cd 27%, Te 17%"}, {"frequency_cm-1": 37, "symmetry": "A″ (∥ b)", "relative_intensity": 0, "raman_active": true, "kinetic_energy": "Ag 73%, Se 21%"}, {"frequency_cm-1": 57, "symmetry": "A′ (⊥ b)", "relative_intensity": 0, "raman_active": true, "kinetic_energy": "Ag 73%"}, {"frequency_cm-1": 61, "symmetry": "A″ (∥ b)", "relative_intensity": 1, "raman_active": true, "kinetic_energy": "Ag 76%, Se 20%"}, {"frequency_cm-1": 66, "symmetry": "A′ (⊥ b)", "relative_intensity": 0, "raman_active": true, "kinetic_energy": "Cd 60%, Se 19%"}, {"frequency_cm-1": 115, "symmetry": "A′ (⊥ b)", "relative_intensity": 12, "raman_active": true, "kinetic_energy": "Ag 51%, Te 35%"}, {"frequency_cm-1": 120, "symmetry": "A″ (∥ b)", "relative_intensity": 28, "raman_active": true, "kinetic_energy": "Ag 36%, Te 23%, Cd 20%"}, {"frequency_cm-1": 128, "symmetry": "A′ (⊥ b)", "relative_intensity": 30, "raman_active": true, "kinetic_energy": "Ag 35%, Se 33%, Cd 24%"}, {"frequency_cm-1": 139, "symmetry": "A″ (∥ b)", "relative_intensity": 3, "raman_active": true, "kinetic_energy": "Se 52%, Te 36%"}, {"frequency_cm-1": 145, "symmetry": "A′ (⊥ b)", "relative_intensity": 4, "raman_active": true, "kinetic_energy": "Te 53%, Se 23%, Cd 17%"}, {"frequency_cm-1": 152, "symmetry": "A″ (∥ b)", "relative_intensity": 3, "raman_active": true, "kinetic_energy": "Se 67%"}, {"frequency_cm-1": 164, "symmetry": "A′ (⊥ b)", "relative_intensity": 3, "raman_active": true, "kinetic_energy": "Se 66%, Ag 15%"}, {"frequency_cm-1": 166, "symmetry": "A″ (∥ b)", "relative_intensity": 11, "raman_active": true, "kinetic_energy": "Se 75%"}, {"frequency_cm-1": 174, "symmetry": "A′ (⊥ b)", "relative_intensity": 13, "raman_active": true, "kinetic_energy": "Se 80%"}, {"frequency_cm-1": 179, "symmetry": "A′ (⊥ b)", "relative_intensity": 5, "raman_active": true, "kinetic_energy": "Se 72%, Cd 18%"}, {"frequency_cm-1": 184, "symmetry": "A″ (∥ b)", "relative_intensity": 1, "raman_active": true, "kinetic_energy": "Se 71%, Ag 24%"}, {"frequency_cm-1": 204, "symmetry": "A′ (⊥ b)", "relative_intensity": 0, "raman_active": true, "kinetic_energy": "Se 87%"}, {"frequency_cm-1": 356, "symmetry": "A′ (⊥ b)", "relative_intensity": 89, "raman_active": true, "kinetic_energy": "Si 86%"}, {"frequency_cm-1": 372, "symmetry": "A″ (∥ b)", "relative_intensity": 100, "raman_active": true, "kinetic_energy": "Si 83%, Se 17%", "motion": "stretches Si–Se"}, {"frequency_cm-1": 407, "symmetry": "A′ (⊥ b)", "relative_intensity": 91, "raman_active": true, "kinetic_energy": "Si 84%, Se 15%", "motion": "stretches Si–Se"}]}, "structure": {"cell": {"a": 8.453, "b": 8.272, "c": 7.328, "beta": 124.04}, "sites": [["Ag", "4b", 0, 0.2284, 0], ["Cd", "2a", 0.4725, 0, 0.4823], ["Si", "2a", 0.965, 0, 0.4795], ["Te", "2a", 0.3234, 0, 0.7419], ["Se", "2a", 0.8543, 0, 0.7006], ["Se", "4b", 0.3675, 0.2787, 0.2518]], "relaxed_in": "r²SCAN+rVV10", "starting_structure": "a calculated one from the Open Quantum Materials Database"}, "ground_state": {"method": "r²SCAN+rVV10", "program": "dft", "energy_above_hull_meV_per_atom": 62, "magnetic_order": "none"}, "notes_on_the_results": {"notes": ["The second strongest line, at 407 cm⁻¹, is 91% as strong as the strongest, so a small error could make them change places.", "The Born charges, as means over directions and each element's atoms, are 1.17 for Ag, 2.38 for Cd, 2.67 for Si, −1.47 for Te and −1.97 for Se. A line's dipole needn't follow from the mean Born charges, since their principal values run from 1.60 to 2.77 for Cd, from −2.34 to −0.76 for Te and from −3.11 to −1.19 for Se."]}, "run_times": {"this_property": ["r²SCAN+rVV10 finite-difference Γ-point phonons with their ground state (8 atoms, 180 k-points): 3.7 min on 16 vCPUs (AMD EPYC).", "r²SCAN DFPT permittivity and Born charges with their ground state (8 atoms, 180 k-points, further k-points of its own for the field's response): 2.5 min on 16 vCPUs (AMD EPYC).", "Together these used 99 vCPU-minutes."]}}